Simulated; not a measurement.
{"formula": "ZrMn2Al5", "space_group": "I4/mmm", "property": "plasma frequency and Fermi velocity", "method": {"name": "r²SCAN", "program": "The DFT code and BoltzTraP2 26.3.1", "known_error": "In our tests on 28 metals, its plasma frequencies missed the measured ones by 13% in the median and were mostly too high, most of all in the magnets Fe and FeSn, at 1.7 and 2.6 times the measured."}, "notes": ["BoltzTraP2 interpolated the bands from 1066 irreducible k-points. The sums over the Fermi surface are at 300 K, without spin–orbit coupling. The plasma frequency is Drude's, unscreened. All electrons are taken to have one mean free path λ, which isn't calculated. Correlations that make electrons heavier are left out.", "These are the figures of the magnetic order that is given, and can change much with that order.", "The remaining notes are on the crystal's structure and ground state.", "r²SCAN can give a metal moments that are too large, or that the real one lacks, and can choose the wrong order."], "structure": {"cell": {"a": 3.973, "c": 15.551}, "sites": [["Zr", "2a", 0, 0, 0], ["Mn", "4e", 0, 0, 0.2428], ["Al", "2b", 0, 0, 0.5], ["Al", "8g", 0, 0.5, 0.1385]], "relaxed_in": "r²SCAN", "starting_structure": "a calculated one from the Open Quantum Materials Database"}, "values": {"plasma_frequency_eV": 3.01, "rms_fermi_velocity_1e5_m_per_s": 4.14, "resistivity_times_mean_free_path_1e-16_ohm_m2": 25.1, "lowest_plasma_frequency_eV": 2.01, "highest_plasma_frequency_eV": 3.4, "resistivity_times_mean_free_path_along_best_axis_1e-16_ohm_m2": 20.7, "resistivity_times_mean_free_path_along_worst_axis_1e-16_ohm_m2": 43.8, "spin_polarisation_of_current_percent": -18}, "ground_state": {"method": "r²SCAN", "program": "dft", "energy_above_hull_meV_per_atom": 0, "magnetic_order": "ferromagnetic"}, "notes_on_the_results": {"notes": ["The plasma frequency is 3.40 eV in the ab plane and 2.01 along c, with a root mean square of 3.01.", "The resistivity times λ is 20.7 × 10⁻¹⁶ Ω m² in the ab plane and 43.8 along c, with a harmonic mean of 25.1.", "The mean plasma frequency is 1.93 eV for the majority spin and 2.31 eV for the minority spin, which add in squares. In these sums the two spins have 0.10 and 0.21 states per eV and atom, with root-mean-square velocities of 4.64 and 3.87 × 10⁵ m/s. With one relaxation time, the current's spin polarisation is 18%, in favour of the minority spin."]}, "run_times": {"this_property": ["r²SCAN single point with band energies, 8 runs (8 atoms, 784 k-points, spin-polarised): from 7 s (bands at 65 k-points) to 18 s (bands at 320 k-points) on 16 vCPUs (AMD EPYC), summing to 1.8 min.", "BoltzTraP2, band interpolation and Boltzmann transport, 4 runs (8 atoms): from 7 s (9 bands, 65 irreducible k-points) to 14 s (10 bands, 1,066 irreducible k-points) on 4 vCPUs (AMD EPYC), summing to 36 s.", "Together these used 32 vCPU-minutes."]}}